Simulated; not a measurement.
{"formula": "Ba4PbAt4", "space_group": "C2/m", "property": "orbital make-up of the electronic states", "method": {"name": "r²SCAN+rVV10, with Löwdin's projections of the states", "program": "our DFT code", "known_error": "In our tests on 61 crystals, our DFT code and VASP agreed within 0.05 eV on a centre and 1 point on a share nine times in ten, but another choice of orbitals often changes a share by 10 to 60% of itself, and typically moves a centre by 0.1 eV, or by 0.3 for an early metal's d and 0.7 for a metal's p."}, "notes": ["Our DFT code projects the states on free atoms' orbitals, made orthogonal by Löwdin's method, and our own script averages over energy, so counts and shares are approximate.", "A shell's centre is the mean energy of the middle 80% of its filled states, over all its element's atoms, and its marks are the means around their 10% and 90% points. Its count includes its share of the bonds, so a formally empty shell has one too.", "Energies are from the valence-band top, and states are counted down to −17 eV. A shell may have gaps between its marks, so its centre is a mean and needn't be a level. Weight in a distant band can pull a mark far out, and the centre too.", "The shares of the highest filled and the lowest empty state are means over any states that are degenerate with them. Those within 0.3 eV can differ, since a flatter band nearby can outweigh that state.", "The rest of the states lies in shells that aren't named, such as most elements' outer s, or in no orbital, as between the atoms. Most metals' empty p shells aren't projected on, so their neighbours' counts and shares take in part of that weight.", "The empty d shell of Ba is projected on for the shares, and not for the counts.", "The d shell of Ba is wide enough to take in part of the neighbours' states, so its weight in the filled states can be too high.", "These states are calculated without spin–orbit coupling, which would split At 6p, Ba 5p and Pb 6p, and could mix or swap the make-up of the band edges.", "The remaining notes are on the crystal's structure and ground state.", "Nearly all the compounds of At from which the hull is built are copies of like elements' compounds, so a missing competing phase is likelier than usual.", "Spin–orbit coupling, left out unless a result names it, is strong in At. In our r²SCAN tests it raised four astatides' formation energies by 0.2 eV per At atom, lowered KAtF₄'s by as much, and narrowed the astatides' gaps by up to 0.9 eV.", "The ground state's two gaps alone don't show whether spin–orbit coupling has inverted the bands.", "Without spin–orbit coupling, the gap in r²SCAN+rVV10 of a compound of Pb, Bi or Po can be far wider than the real one, as it is in PbTe and Bi₂Te₃.", "With spin–orbit coupling a gap in r²SCAN+rVV10 is usually too narrow, unless the bands are inverted, so it needn't be nearer the real one than the gap without."], "values": {"filled_shells": {"Ba 5p": {"electrons_per_atom": 6.0, "centre_eV": -14.46, "lower_mark_eV": -14.7, "upper_mark_eV": -14.2}, "Pb 6s": {"electrons_per_atom": 1.8, "centre_eV": -7.44, "lower_mark_eV": -7.8, "upper_mark_eV": -7.3}, "Pb 6p": {"electrons_per_atom": 4.6, "centre_eV": -0.53, "lower_mark_eV": -1.7, "upper_mark_eV": -0.2}, "At 6p": {"electrons_per_atom": 5.7, "centre_eV": -4.01, "lower_mark_eV": -4.6, "upper_mark_eV": -3.5}}, "shares_within_0.3_eV_of_the_valence_band_top_percent": {"Pb 6p": 54, "Ba 5d": 40, "At 6p": 1, "the rest": 5}, "shares_within_0.3_eV_of_the_conduction_band_bottom_percent": {"Ba 5d": 92, "At 6p": 2, "Pb 6p": 1, "the rest": 5}, "shares_of_the_highest_filled_state_percent": {"Pb 6p": 52, "Ba 5d": 44, "At 6p": 2, "the rest": 2}, "shares_of_the_lowest_empty_state_percent": {"Ba 5d": 93, "At 6p": 1, "the rest": 6}}, "structure": {"cell": {"a": 16.621, "b": 5.134, "c": 12.125, "beta": 118.57}, "sites": [["Ba", "4i", 0.1832, 0, 0.2881], ["Ba", "4i", 0.4087, 0, 0.0937], ["Pb", "2a", 0, 0, 0], ["At", "4i", 0.1946, 0, 0.7875], ["At", "4i", 0.3987, 0, 0.5822]], "relaxed_in": "r²SCAN+rVV10", "starting_structure": "a guess, made by putting other elements into another crystal's structure, with its cell estimated from like compounds, by learned potentials and a fit to DFT's volumes"}, "ground_state": {"method": "r²SCAN+rVV10", "program": "our DFT code", "energy_above_hull_meV_per_atom": 12, "magnetic_order": "none"}, "notes_on_the_results": {"notes": ["The highest energy at which Ba 5p holds most of the states is −14.09 eV, and the next band begins 6.55 eV above that."]}, "run_times": {"this_property": ["Our DFT code, r²SCAN+rVV10 single point with density of states, 2 runs (9 atoms, 6×6×6 k-mesh, 12×12×12 k-mesh for the density of states): 2.6 to 3.5 min each on 16 vCPUs (Intel Xeon).", "Of these, the runs added for the analysis of the shells (methods run: r²SCAN+rVV10) used 41 vCPU-minutes.", "Of these, the runs added for the analysis of the band edges (methods run: r²SCAN+rVV10) used 57 vCPU-minutes.", "A calculation may also rest on runs that weren't added for it."]}}